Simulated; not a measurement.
{"formula": "Fe7Ni", "space_group": "Im-3m", "property": "magnetic moments under pressure", "method": {"name": "r²SCAN, from cells of slightly less and more volume with the shape and atoms relaxed, at 0 K", "program": "dft", "known_error": "In our tests of r²SCAN on three strongly magnetic metals, the net moment's fall with pressure was within 12% of the measured one in two of them, but three times too small in YFe₂, and in 29 crystals whose d ln m/d ln V was 1 or more, another meta-GGA found no magnetic order in half, and typically differed by a factor of two in the rest."}, "notes": ["The remaining notes are on the crystal's structure and ground state.", "r²SCAN puts the magnetic metals Cr, Fe and Co too low in energy beside many of their compounds, so one that has been made can seem unstable, most of all where that element is among its competing phases.", "r²SCAN can give a metal moments that are too large, or that the real one lacks, and can choose the wrong order."], "structure": {"cell": {"a": 5.706}, "sites": [["Fe", "6b", 0, 0.5, 0.5], ["Fe", "8c", 0.25, 0.25, 0.25], ["Ni", "2a", 0, 0, 0]], "relaxed_in": "r²SCAN", "starting_structure": "a calculated one from the Open Quantum Materials Database"}, "values": {"log_moment_slope_with_log_volume": 0.41, "hydrostatic_bulk_modulus_GPa": 191}, "ground_state": {"method": "r²SCAN", "program": "dft", "energy_above_hull_meV_per_atom": 2, "magnetic_order": "ferromagnetic"}, "notes_on_the_results": {"notes": ["With 2% less and more volume (steps of 0.02 in ln V), and the shape and atoms relaxed, in the same magnetic order, the pressure changes by +4.01 and −3.62 GPa, which is a bulk modulus of 191 GPa.", "The integral of the spin density's size, which is 2.75 μB per atom, changes by −0.81% when squeezed and by +0.83% when stretched, so d ln m/d ln V is 0.41. The net moment changes by −0.099 and +0.104 μB per formula unit."]}, "run_times": {"this_property": ["r²SCAN relaxation in a fixed cell, 3 runs (8 atoms, 10×10×10 k-mesh, spin-polarised, 1 step): 7 to 11 s each on 16 vCPUs (AMD EPYC), summing to 28 s."]}}